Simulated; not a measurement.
{"formula": "TiMnRhPt", "space_group": "F-43m", "property": "orbital make-up of the electronic states", "method": {"name": "r²SCAN, with Löwdin's projections of the states", "program": "our DFT code", "known_error": "In our tests on 61 crystals, our DFT code and VASP agreed within 0.05 eV on a centre and 1 point on a share nine times in ten, but another choice of orbitals often changes a share by 10 to 60% of itself, and typically moves a centre by 0.1 eV, or by 0.3 for an early metal's d and 0.7 for a metal's p."}, "notes": ["Our DFT code projects the states on free atoms' orbitals, made orthogonal by Löwdin's method, and our own script averages over energy, so counts and shares are approximate.", "A shell's centre is the mean energy of the middle 80% of its filled states, over all its element's atoms, and its marks are the means around their 10% and 90% points. Its count includes its share of the bonds, so a formally empty shell has one too.", "Energies are from the Fermi level, and states are counted down to −12 eV, or −17 for Ti 3d. A shell may have gaps between its marks, so its centre is a mean and needn't be a level. Weight in a distant band can pull a mark far out, and the centre too.", "Densities of states are of both spins, and are converged to about 5%, except beside narrow peaks and in dips. Those at the Fermi level are averaged over about 0.1 eV, so beside a steep edge they take in its tail.", "The rest of the states lies in shells that aren't named, such as most elements' outer s, or in no orbital, as between the atoms. Most metals' empty p shells aren't projected on, so their neighbours' counts and shares take in part of that weight.", "These states are calculated without spin–orbit coupling, which would split Pt 5d.", "The remaining notes are on the crystal's structure and ground state.", "r²SCAN can give a metal moments that are too large, or that the real one lacks, and can choose the wrong order."], "caution": "The crystal's structure or ground state is in some doubt; see the notes after the results.", "structure": {"cell": {"a": 6.197}, "sites": [["Ti", "4a", 0, 0, 0], ["Mn", "4b", 0.5, 0.5, 0.5], ["Rh", "4c", 0.25, 0.25, 0.25], ["Pt", "4d", 0.75, 0.75, 0.75]], "relaxed_in": "r²SCAN", "starting_structure": "a calculated one from the Alexandria database"}, "values": {"filled_shells": {"Ti 3d": {"electrons_per_atom": 2.8, "centre_eV": -2.93, "lower_mark_eV": -5.6, "upper_mark_eV": -0.4}, "Mn 3d": {"electrons_per_atom": 5.5, "centre_eV": -3.42, "lower_mark_eV": -5.4, "upper_mark_eV": -1.7}, "Rh 4d": {"electrons_per_atom": 8.4, "centre_eV": -3.19, "lower_mark_eV": -5.3, "upper_mark_eV": -1.6}, "Pt 5d": {"electrons_per_atom": 8.9, "centre_eV": -4.47, "lower_mark_eV": -5.7, "upper_mark_eV": -2.3}}, "states_at_the_fermi_level_per_eV_per_atom": 0.71, "mean_states_per_eV_per_atom_in_ranges_from_the_fermi_level": {"−1.5 to 0 eV": 0.43, "−0.3 to 0 eV": 0.57, "0 to 0.3 eV": 0.92, "0 to 1.5 eV": 1.37}, "shares_at_the_fermi_level_percent": {"Ti 3d": 38, "Rh 4d": 21, "Pt 5d": 15, "Mn 3d": 8, "the rest": 18}, "states_at_the_fermi_level_per_eV_per_atom_of_its_element": {"Ti 3d": 1.08, "Mn 3d": 0.21, "Rh 4d": 0.61, "Pt 5d": 0.43}}, "ground_state": {"method": "r²SCAN", "program": "our DFT code", "energy_above_hull_meV_per_atom": 57, "magnetic_order": "ferromagnetic", "kind_of_order_is_decided_in_this_method": false}, "notes_on_the_results": {"notes": ["Within 1.5 eV of the Fermi level the density of states, per eV and atom and averaged over about 0.1 eV, is highest (2.66) at +1.30 eV. It stays above half of that from +1.02 to +1.48 eV. Within 1.5 eV of the Fermi level it is lowest (0.14) at −0.70 eV.", "The remaining notes are on the crystal's structure and ground state.", "The search of magnetic orders also led to another form, with space group I-4m2 and 14.84 Å³ per atom, which is 5 meV per atom lower.", "The magnetic order is undecided, since the lowest states are too close to rank with confidence."]}, "run_times": {"this_property": ["Our DFT code, r²SCAN single point with density of states (4 atoms, 10×10×10 k-mesh, 18×18×18 k-mesh for the density of states, spin-polarised): 41 s on 4 vCPUs (AMD EPYC)."]}}